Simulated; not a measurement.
{"formula": "Ca10AlTi8TaSi10O50", "space_group": "P-1", "property": "electric field gradients and quadrupole couplings", "method": {"name": "r²SCAN", "program": "dft", "known_error": "In our tests on 74 crystals, 83 quadrupole couplings of various elements lay typically 10% from the measured ones, and within 25% four times in five, though small ones can be far off."}, "notes": ["The gradients are for atoms at rest. Vzz is the tensor's principal value of largest size. A coupling is the size of eQVzz/h, for the isotope's tabulated quadrupole moment Q (Stone, IAEA, INDC(NDS)-0833, 2021). A site's number counts its element's sites in the structure's order.", "Spin–orbit coupling is left out, which can move the gradients at and beside Ta. In our tests it moved some heavy elements' by next to nothing, and Bi's in Bi₂Se₃ by over half.", "The remaining notes are on the crystal's structure and ground state.", "In a wide-gap oxide of Ti, V, Nb, Ta, Mo or W, the gap in r²SCAN is typically 0 to 15% below the measured edge of absorption, by our tests."], "caution": "Some of these results are doubtful; see the notes after them.", "structure": {"cell": {"a": 6.573, "b": 7.039, "c": 21.96, "alpha": 86.77, "beta": 81.6, "gamma": 66.21}, "sites": [["Ca", "2i", 0.0638, 0.2309, 0.8685], ["Ca", "2i", 0.1376, 0.7539, 0.732], ["Ca", "2i", 0.2658, 0.25, 0.4681], ["Ca", "2i", 0.3325, 0.7454, 0.3318], ["Ca", "2i", 0.4754, 0.2307, 0.068], ["Al", "1a", 0, 0, 0], ["Ti", "2i", 0.2009, 0.0015, 0.6], ["Ti", "2i", 0.2006, 0.5015, 0.6002], ["Ti", "2i", 0.398, 0.4944, 0.1988], ["Ti", "2i", 0.398, 0.9939, 0.2006], ["Ta", "1c", 0, 0.5, 0], ["Si", "2i", 0.0672, 0.7547, 0.8727], ["Si", "2i", 0.1381, 0.2515, 0.7278], ["Si", "2i", 0.2636, 0.7497, 0.4724], ["Si", "2i", 0.3342, 0.2483, 0.3274], ["Si", "2i", 0.455, 0.7544, 0.072], ["O", "2i", 0.0131, 0.2442, 0.9725], ["O", "2i", 0.0546, 0.3834, 0.0857], ["O", "2i", 0.0571, 0.1193, 0.6849], ["O", "2i", 0.0698, 0.592, 0.2248], ["O", "2i", 0.0962, 0.0832, 0.1732], ["O", "2i", 0.1011, 0.9091, 0.4258], ["O", "2i", 0.1265, 0.4091, 0.3741], ["O", "2i", 0.1446, 0.883, 0.9171], ["O", "2i", 0.1412, 0.6173, 0.5151], ["O", "2i", 0.1876, 0.7512, 0.6282], ["O", "2i", 0.2153, 0.2507, 0.572], ["O", "2i", 0.2594, 0.3855, 0.6855], ["O", "2i", 0.2527, 0.1154, 0.2849], ["O", "2i", 0.2746, 0.5964, 0.8257], ["O", "2i", 0.294, 0.9146, 0.0265], ["O", "2i", 0.3017, 0.0877, 0.7735], ["O", "2i", 0.3327, 0.4049, 0.975], ["O", "2i", 0.3439, 0.8834, 0.5149], ["O", "2i", 0.3419, 0.6144, 0.1145], ["O", "2i", 0.3863, 0.7471, 0.2279], ["O", "2i", 0.4089, 0.2479, 0.1716], ["O", "2i", 0.4555, 0.3815, 0.2847], ["O", "2i", 0.4563, 0.1196, 0.8849], ["O", "2i", 0.4717, 0.5888, 0.4259], ["O", "2i", 0.4973, 0.0887, 0.3738]], "relaxed_in": "r²SCAN", "starting_structure": "a calculated one from the Materials Project"}, "values": {"sites": {"Ca1": {"Vzz_1e21_V_per_m2": 5.31, "asymmetry": 0.62, "isotope": "43Ca", "quadrupole_coupling_size_MHz": 5.24, "highest_NQR_line_MHz": 1.08}, "Ca2": {"Vzz_1e21_V_per_m2": 5.28, "asymmetry": 0.55, "isotope": "43Ca", "quadrupole_coupling_size_MHz": 5.21, "highest_NQR_line_MHz": 1.08}, "Ca3": {"Vzz_1e21_V_per_m2": 5.29, "asymmetry": 0.54, "isotope": "43Ca", "quadrupole_coupling_size_MHz": 5.22, "highest_NQR_line_MHz": 1.08}, "Ca4": {"Vzz_1e21_V_per_m2": 5.29, "asymmetry": 0.55, "isotope": "43Ca", "quadrupole_coupling_size_MHz": 5.22, "highest_NQR_line_MHz": 1.08}, "Ca5": {"Vzz_1e21_V_per_m2": 5.19, "asymmetry": 0.61, "isotope": "43Ca", "quadrupole_coupling_size_MHz": 5.12, "highest_NQR_line_MHz": 1.05}, "Al": {"Vzz_1e21_V_per_m2": -2.99, "asymmetry": 0.33, "Vzz_axis": "towards a neighbouring O", "isotope": "27Al", "quadrupole_coupling_size_MHz": 10.6, "highest_NQR_line_MHz": 3.11}, "Ti1": {"Vzz_1e21_V_per_m2": -8.85, "asymmetry": 0.32, "isotope": "49Ti", "quadrupole_coupling_size_MHz": 52.8, "highest_NQR_line_MHz": 11.2}, "Ti2": {"Vzz_1e21_V_per_m2": -8.97, "asymmetry": 0.35, "isotope": "49Ti", "quadrupole_coupling_size_MHz": 53.6, "highest_NQR_line_MHz": 11.3}, "Ti3": {"Vzz_1e21_V_per_m2": -8.6, "asymmetry": 0.36, "isotope": "49Ti", "quadrupole_coupling_size_MHz": 51.3, "highest_NQR_line_MHz": 10.9}, "Ti4": {"Vzz_1e21_V_per_m2": -9.12, "asymmetry": 0.28, "isotope": "49Ti", "quadrupole_coupling_size_MHz": 54.5, "highest_NQR_line_MHz": 11.6}, "Ta": {"Vzz_1e21_V_per_m2": -54.6, "asymmetry": 0.23, "isotope": "181Ta", "quadrupole_coupling_size_MHz": 4188, "highest_NQR_line_MHz": 893}, "Si1": {"Vzz_1e21_V_per_m2": -1.39, "asymmetry": 0.42}, "Si2": {"Vzz_1e21_V_per_m2": 0.74, "asymmetry": 0.98}, "Si3": {"Vzz_1e21_V_per_m2": 0.71, "asymmetry": 0.96}, "Si4": {"Vzz_1e21_V_per_m2": 0.73, "asymmetry": 0.94}, "Si5": {"Vzz_1e21_V_per_m2": -1.56, "asymmetry": 0.78}, "O1": {"Vzz_1e21_V_per_m2": 2.46, "asymmetry": 0.1, "isotope": "17O", "quadrupole_coupling_size_MHz": 1.52, "highest_NQR_line_MHz": 0.456}, "O2": {"Vzz_1e21_V_per_m2": 5.2, "asymmetry": 0.31, "isotope": "17O", "quadrupole_coupling_size_MHz": 3.22, "highest_NQR_line_MHz": 0.948}, "O3": {"Vzz_1e21_V_per_m2": 4.96, "asymmetry": 0.19, "isotope": "17O", "quadrupole_coupling_size_MHz": 3.07, "highest_NQR_line_MHz": 0.915}, "O4": {"Vzz_1e21_V_per_m2": 5.1, "asymmetry": 0.31, "isotope": "17O", "quadrupole_coupling_size_MHz": 3.16, "highest_NQR_line_MHz": 0.929}, "O5": {"Vzz_1e21_V_per_m2": 4.92, "asymmetry": 0.22, "isotope": "17O", "quadrupole_coupling_size_MHz": 3.04, "highest_NQR_line_MHz": 0.904}, "O6": {"Vzz_1e21_V_per_m2": 5.03, "asymmetry": 0.29, "isotope": "17O", "quadrupole_coupling_size_MHz": 3.12, "highest_NQR_line_MHz": 0.92}, "O7": {"Vzz_1e21_V_per_m2": 5.0, "asymmetry": 0.28, "isotope": "17O", "quadrupole_coupling_size_MHz": 3.1, "highest_NQR_line_MHz": 0.916}, "O8": {"Vzz_1e21_V_per_m2": 5.27, "asymmetry": 0.16, "isotope": "17O", "quadrupole_coupling_size_MHz": 3.26, "highest_NQR_line_MHz": 0.973}, "O9": {"Vzz_1e21_V_per_m2": 5.0, "asymmetry": 0.19, "isotope": "17O", "quadrupole_coupling_size_MHz": 3.09, "highest_NQR_line_MHz": 0.921}, "O10": {"Vzz_1e21_V_per_m2": -0.81, "asymmetry": 0.25, "isotope": "17O", "quadrupole_coupling_size_MHz": 0.499, "highest_NQR_line_MHz": 0.148}, "O11": {"Vzz_1e21_V_per_m2": -0.81, "asymmetry": 0.24, "isotope": "17O", "quadrupole_coupling_size_MHz": 0.501, "highest_NQR_line_MHz": 0.149}, "O12": {"Vzz_1e21_V_per_m2": 5.04, "asymmetry": 0.18, "isotope": "17O", "quadrupole_coupling_size_MHz": 3.12, "highest_NQR_line_MHz": 0.929}, "O13": {"Vzz_1e21_V_per_m2": 4.99, "asymmetry": 0.19, "isotope": "17O", "quadrupole_coupling_size_MHz": 3.09, "highest_NQR_line_MHz": 0.92}, "O14": {"Vzz_1e21_V_per_m2": 5.16, "asymmetry": 0.32, "isotope": "17O", "quadrupole_coupling_size_MHz": 3.2, "highest_NQR_line_MHz": 0.941}, "O15": {"Vzz_1e21_V_per_m2": 5.68, "asymmetry": 0.2, "isotope": "17O", "quadrupole_coupling_size_MHz": 3.52, "highest_NQR_line_MHz": 1.05}, "O16": {"Vzz_1e21_V_per_m2": 4.98, "asymmetry": 0.26, "isotope": "17O", "quadrupole_coupling_size_MHz": 3.08, "highest_NQR_line_MHz": 0.913}, "O17": {"Vzz_1e21_V_per_m2": 5.34, "asymmetry": 0.49, "isotope": "17O", "quadrupole_coupling_size_MHz": 3.3, "highest_NQR_line_MHz": 0.951}, "O18": {"Vzz_1e21_V_per_m2": 5.0, "asymmetry": 0.19, "isotope": "17O", "quadrupole_coupling_size_MHz": 3.09, "highest_NQR_line_MHz": 0.921}, "O19": {"Vzz_1e21_V_per_m2": 5.09, "asymmetry": 0.12, "isotope": "17O", "quadrupole_coupling_size_MHz": 3.15, "highest_NQR_line_MHz": 0.942}, "O20": {"Vzz_1e21_V_per_m2": -0.74, "asymmetry": 0.57, "isotope": "17O", "quadrupole_coupling_size_MHz": 0.46, "highest_NQR_line_MHz": 0.13}, "O21": {"Vzz_1e21_V_per_m2": -0.77, "asymmetry": 0.35, "isotope": "17O", "quadrupole_coupling_size_MHz": 0.477, "highest_NQR_line_MHz": 0.14}, "O22": {"Vzz_1e21_V_per_m2": 5.0, "asymmetry": 0.19, "isotope": "17O", "quadrupole_coupling_size_MHz": 3.1, "highest_NQR_line_MHz": 0.922}, "O23": {"Vzz_1e21_V_per_m2": 4.97, "asymmetry": 0.27, "isotope": "17O", "quadrupole_coupling_size_MHz": 3.08, "highest_NQR_line_MHz": 0.91}, "O24": {"Vzz_1e21_V_per_m2": 5.05, "asymmetry": 0.29, "isotope": "17O", "quadrupole_coupling_size_MHz": 3.12, "highest_NQR_line_MHz": 0.922}, "O25": {"Vzz_1e21_V_per_m2": 5.07, "asymmetry": 0.3, "isotope": "17O", "quadrupole_coupling_size_MHz": 3.14, "highest_NQR_line_MHz": 0.926}}}, "ground_state": {"method": "r²SCAN", "program": "dft", "energy_above_hull_meV_per_atom": 1, "magnetic_order": "none"}, "notes_on_the_results": {"notes": ["By Löwdin's projections, Al's p orbital along the axis of Vzz holds 0.45 electrons, and the two across it 0.42 each on average. These counts move charge from anions to cations, so they compare only between sites with like neighbours, and to about 0.03 electron. In our tests an imbalance of under 0.2 electron followed the gradient poorly.", "Where the asymmetry is near 1, Vzz's sign and axis say little."]}, "run_times": {"this_property": ["r²SCAN single point with electric field gradients (80 atoms, 50 k-points): 53 s on 16 vCPUs (AMD EPYC).", "r²SCAN single point (80 atoms, 50 k-points): 92 s on 16 vCPUs (AMD EPYC).", "Together these used 39 vCPU-minutes."]}}